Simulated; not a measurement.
{"formula": "Ba2Sr2Pt", "space_group": "C2/m", "property": "plasma frequency and Fermi velocity", "method": {"name": "r²SCAN+rVV10", "program": "The DFT code and BoltzTraP2 26.3.1", "known_error": "In our tests on 28 metals, its plasma frequencies missed the measured ones by 13% in the median and were mostly too high, most of all in the magnets Fe and FeSn, at 1.7 and 2.6 times the measured."}, "notes": ["BoltzTraP2 interpolated the bands from 2436 irreducible k-points. The sums over the Fermi surface are at 300 K, without spin–orbit coupling. The plasma frequency is Drude's, unscreened. All electrons are taken to have one mean free path λ, which isn't calculated. Correlations that make electrons heavier are left out."], "values": {"plasma_frequency_eV": 1.84, "rms_fermi_velocity_1e5_m_per_s": 3.4, "resistivity_times_mean_free_path_1e-16_ohm_m2": 52.6, "lowest_plasma_frequency_eV": 1.75, "highest_plasma_frequency_eV": 2.01, "resistivity_times_mean_free_path_along_best_axis_1e-16_ohm_m2": 44.5, "resistivity_times_mean_free_path_along_worst_axis_1e-16_ohm_m2": 58.6}, "structure": {"cell": {"a": 29.877, "b": 4.509, "c": 7.513, "beta": 103.15}, "sites": [["Ba", "4i", 0.0594, 0, 0.2517], ["Ba", "4i", 0.3166, 0, 0.4873], ["Sr", "4i", 0.1867, 0, -0.0032], ["Sr", "4i", 0.4288, 0, 0.2547], ["Pt", "4i", 0.1244, 0, 0.6253]], "relaxed_in": "r²SCAN+rVV10", "starting_structure": "a calculated one from the Alexandria database"}, "ground_state": {"method": "r²SCAN+rVV10", "program": "dft", "energy_above_hull_meV_per_atom": 13, "magnetic_order": "none"}, "notes_on_the_results": {"notes": ["The plasma frequency is 2.01 eV at 18° from the normal to the bc plane and 1.75 across that direction, with a root mean square of 1.84. On their own k-mesh, these sums have 0.55 states per eV and atom at the Fermi level.", "The resistivity times λ is 44.5 × 10⁻¹⁶ Ω m² at 19° from [101], 57.1 at 20° from c and 58.6 along b, with a harmonic mean of 52.6."]}, "run_times": {"this_property": ["r²SCAN+rVV10 single point with band energies, 10 runs (10 atoms, 96 k-points): from 12 s (bands at 50 k-points) to 74 s (bands at 1,218 k-points) on 16 vCPUs (AMD EPYC), summing to 7.3 min.", "BoltzTraP2, band interpolation and Boltzmann transport, 5 runs (10 atoms, 8 bands): from 2 s (50 irreducible k-points) to 29 s (2,436 irreducible k-points) on 4 vCPUs (AMD EPYC), summing to 40 s.", "Together these used 2.0 vCPU-hours."]}}